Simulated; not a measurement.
{"formula": "In2Si2O7", "space_group": "C2/m", "property": "Bader charges", "method": {"name": "r²SCAN, with Bader's analysis of the density", "program": "our DFT code", "known_error": "In our tests on over 100 crystals, our DFT code's and VASP's mean charges of an element differed by 0.01 e in the median, and by about 0.3 e at most, in perchlorates, where our DFT code's match a calculation with all the electrons."}, "notes": ["Sites are numbered by element in the order of the structure's list, and are given only where an element's atoms differ by 0.05 e or more.", "A Bader charge is not an oxidation state: in a salt it's usually smaller, and in an alloy it also counts how the atoms share the space.", "Our own script averages the atoms' charges, and gives any maximum of the density on a bond between two like atoms of a non-metal or metalloid to those atoms.", "The remaining notes are on the crystal's structure and ground state.", "The gap in r²SCAN is typically 20 to 30% too narrow, by our tests."], "values": {"mean_charges_e": {"In": 2.06, "Si": 3.34, "O": -1.54}, "charges_of_unlike_sites_e": {"O1": -1.71, "O2": -1.52, "O3": -1.51}, "mean_basin_volumes_Å3": {"In": 12.1, "Si": 2.7, "O": 14.6}}, "structure": {"cell": {"a": 6.65, "b": 8.634, "c": 4.711, "beta": 102.82}, "sites": [["In", "4g", 0, 0.3078, 0], ["Si", "4i", 0.2201, 0, 0.4101], ["O", "2c", 0, 0, 0.5], ["O", "4i", 0.3897, 0, 0.7171], ["O", "8j", 0.2349, 0.1558, 0.2186]], "relaxed_in": "r²SCAN", "starting_structure": "a measured one from the Crystallography Open Database"}, "ground_state": {"method": "r²SCAN", "program": "our DFT code", "energy_above_hull_meV_per_atom": 0, "magnetic_order": "none"}, "run_times": {"this_property": ["Our DFT code, r²SCAN single point with Bader charges (11 atoms, 288 k-points): 26 s on 4 vCPUs (Intel Xeon)."]}}